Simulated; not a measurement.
{"formula": "Sc2O2S", "space_group": "P6_3/mmc", "property": "quasiparticle band gap", "method": {"name": "G₀W₀ from r²SCAN, without phonons or spin–orbit coupling", "program": "dft", "known_error": "In our tests on 25 oxides such as SnO₂, CaO and LaAlO₃, G₀W₀ from r²SCAN missed 12 measured band gaps by 0.4 eV on average, either way, and lay 0.3 above 13 edges of absorption."}, "notes": ["Excitons absorb light below this gap: by some tens of meV in a covalent semiconductor, by up to several tenths of an eV in an oxide, and by 1 to 4 eV where molecular ions or separate groups, such as NO₂⁻ or VO₄³⁻, hold them.", "The DFT code gives the quasiparticle levels, and our own scripts extrapolate them in plane waves and k-points and interpolate them onto a denser mesh of k-points."], "values": {"band_gap_eV": 3.87, "gap_type": "indirect", "valence_top_at": "Γ", "conduction_bottom_at": "K", "least_direct_gap_eV": 4.33, "least_direct_gap_at": "Γ", "numerical_error_eV": 0.08, "quasiparticle_weight_at_valence_top": 0.78, "quasiparticle_weight_at_conduction_bottom": 0.78, "gap_between_the_same_states_in_r²SCAN_eV": 2.36, "gap_between_the_same_states_with_bare_exchange_eV": 11.2}, "structure": {"cell": {"a": 3.528, "c": 12.543}, "sites": [["Sc", "4f", "1/3", "2/3", 0.1065], ["O", "4f", "1/3", "2/3", 0.5652], ["S", "2b", 0, 0, 0.25]], "relaxed_in": "r²SCAN", "starting_structure": "a measured one from the Crystallography Open Database"}, "ground_state": {"method": "r²SCAN", "program": "dft", "energy_above_hull_meV_per_atom": 0, "band_gap_eV": 2.36, "magnetic_order": "none"}, "notes_on_the_results": {"notes": ["On 98 k-points, with the screening and the empty bands cut off at 100 eV, G₀W₀'s gap is an unconverged 3.90 eV. Extrapolating the mesh, from 54 and 98 points, changes that by 0.00 eV. Extrapolating the basis, by runs with harder PAW files and cutoffs of up to 260 eV on a coarser mesh, and by a remainder that is fitted to higher cutoffs in small cells, changes it by −0.04 eV. An edge lies between the mesh's points, where the correction is interpolated. The numerical error is about ±0.08 eV, mostly from the basis."]}, "run_times": {"this_property": ["G₀W₀@r²SCAN quasiparticle energies with their ground state, 5 runs (10 atoms): from 8 s (9 k-points, 347 bands, 100 eV screening cutoff) to 48 s (9 k-points, 1,327 bands, 260 eV screening cutoff) on 4 vCPUs (AMD EPYC), summing to 2.2 min.", "G₀W₀@r²SCAN quasiparticle energies with their ground state (10 atoms, 98 k-points, 347 bands, 100 eV screening cutoff): 30 s on 16 vCPUs (AMD EPYC).", "r²SCAN single point with band energies (10 atoms, 98 k-points, bands at 24 k-points): 8 s on 4 vCPUs (AMD EPYC).", "Together these used 17 vCPU-minutes."]}}